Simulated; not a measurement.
{"formula": "La3NSe3", "space_group": "C2/m", "property": "refractive index and optical absorption", "method": {"name": "r²SCAN+rVV10 by independent particles, moved to HSE06's gap, without excitons, local fields, phonons or spin–orbit coupling", "program": "dft", "known_error": "In our tests on 54 crystals with direct gaps over 1.2 eV, it missed the refractive index measured below the gap by 3% on average, while Abbe numbers were about a quarter too high, and absorption near the edge was often only half the measured."}, "notes": ["r²SCAN+rVV10 misplaces the f levels of La, so the transitions from or to them are unreliable.", "The onsets share the error of HSE06's gap. In our tests on 150 semiconductors to which it gave 1 to 4 eV, HSE06 missed the measured gap by 0.3 eV on average, and was up to about 1 eV too narrow in ionic ones.", "Coordinates of k are in the reciprocal axes of the conventional cell.", "The remaining notes are on the crystal's structure and ground state.", "The gap in r²SCAN+rVV10 is typically 20 to 30% too narrow, by our tests."], "caution": "The crystal's structure or ground state is in some doubt; see the notes after the results.", "structure": {"cell": {"a": 8.325, "b": 12.501, "c": 7.45, "beta": 100.78}, "sites": [["La", "4i", 0.1043, 0, 0.3189], ["La", "8j", 0.1936, 0.3507, 0.2241], ["N", "4i", 0.179, 0, 0.6478], ["Se", "4g", 0, 0.1651, 0], ["Se", "4h", 0, 0.2426, 0.5], ["Se", "4i", 0.3933, 0, 0.1544]], "relaxed_in": "r²SCAN+rVV10", "starting_structure": "a calculated one from the Alexandria database"}, "values": {"refractive_index_at_long_wavelengths": 2.58, "electronic_permittivity": 6.67, "refractive_index_at_589_nm": 2.8, "refractive_index_at_589_nm_by_polarisation": {"perpendicular to the ab plane": 2.75, "along b": 2.78, "along a": 2.85}, "birefringence_at_long_wavelengths": 0.08, "birefringence_at_589_nm": 0.105, "abbe_number": null, "onset_of_direct_absorption_at_1_per_μm_eV": 2.52, "onset_above_band_gap_eV": 0.28, "onset_of_direct_absorption_at_10_per_μm_eV": 3.35, "direct_absorption_at_589_nm_per_μm": 0, "efficiency_of_an_ideal_solar_cell_0.5_μm_thick_by_direct_absorption_percent": 11.2}, "ground_state": {"method": "r²SCAN+rVV10", "program": "dft", "energy_above_hull_meV_per_atom": 65, "magnetic_order": "none"}, "notes_on_the_results": {"notes": ["Every transition is moved up by 0.50 eV, which makes the least direct gap 2.38 eV, as in HSE06. The band gap in HSE06 is 2.23 eV, and without phonons nothing is absorbed between the two.", "The transition across r²SCAN+rVV10's least direct gap, at a point near k = (0.2, 1, 0), is weak: its Kane energy 2|p|²/m is 0.06 eV, as a mean over polarisations. The first transition at that point whose mean Kane energy is 1 eV or more lies 1.44 eV higher.", "Some polarisation reaches 1 per μm at 2.39 eV, and at 2.63 eV all of them do, a spread of 0.24 eV. The first polarisation lies at 36° from c and the last at 30° from c, 6° apart. In between, the strongest absorption falls back to 1.2 per μm, at 2.44 eV.", "Up to 9 eV, the mean ε₂, smoothed by 0.1 eV, has peaks of 0.59 at 2.7 eV and 10 at 4.7 eV.", "The mean index rises by 0.2359 from 656 to 486 nm, for an Abbe number of 7.6, which doesn't count, since the crystal absorbs at or near those wavelengths.", "Sunlight (AM1.5G) offers 10.0 mA/cm² above the band gap of 2.23 eV, of which a film 500 nm thick on a mirror, with no reflection at its front, absorbs 6.3 by direct transitions. With only the radiative loss of a perfect absorber with that gap, a film's efficiency would be 11.2%.", "The remaining notes are on the crystal's structure and ground state.", "The crystal lies 65 meV per atom above another structure of this formula, one built by analogy with a form of Pr₃NSe₃, in space group Pnma."]}, "run_times": {"this_property": ["HSE06 single point with band energies (14 atoms, 3×3×3 k-mesh, bands at 9 k-points): 33 s on 16 vCPUs (AMD EPYC).", "r²SCAN+rVV10 single point with independent-particle optics (14 atoms, 48 k-points, 227 bands, k·p interpolation between the k-points): 3.1 min on 4 vCPUs (AMD EPYC).", "r²SCAN+rVV10 single point with independent-particle optics (14 atoms, 48 k-points, 1 k-point for the optics, 98 empty bands): 55 s on 4 vCPUs (AMD EPYC).", "Together these used 25 vCPU-minutes."]}}